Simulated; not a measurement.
{"formula": "U3Si", "space_group": "I4/mcm", "property": "relaxed structure and ground state", "method": {"name": "HSEsol", "program": "dft", "in_general": "The crystal is relaxed with density functional theory in a plane-wave PAW code, using HSEsol, a hybrid of PBEsol with a quarter of exact exchange at short range, with spin. DFT starts from a learned potential's guess (PET-MAD or PET-OMat) where that lies near the starting structure, and from the starting structure too where the guess goes far. A few collinear magnetic orders are tried wherever a moment survives, and the relaxation keeps the starting symmetry unless such an order lowers it. All this is at 0 K, for perfectly ordered crystals, without zero-point energy, spin–orbit coupling, a Hubbard U or long-range dispersion forces. Here r²SCAN relaxes each crystal first and searches its magnetic orders. HSEsol then relaxes it again on a coarser k-mesh, and its energy is corrected to the usual mesh by the change that r²SCAN shows between the two. In HSE06, where we tested it, that leaves an error of about 2 meV per atom in an insulator, and up to 20 in a metal. Where both functionals give a crystal no moments and a gap of over 0.15 eV, and r²SCAN shows that the coarser mesh displaces its structure, that is corrected in the same way.", "caveats": ["Elemental U has several states of the f electrons in HSEsol, and we haven't checked that the lowest is found. So a formation energy is less sure than usual.", "The moments on uranium are the spins alone, without the orbital moment, which opposes the spin and is usually as large or larger. The real moments on uranium, and their order, may be quite different, and in many such metals they vanish.", "HSEsol keeps HSE06's screening length, which HSE06's authors chose partly by its agreement with 13 solids' measured band gaps."]}, "notes": ["The moments on uranium are the spins alone, without the orbital moment, which opposes the spin and is usually as large or larger. The real moments on uranium, and their order, may be quite different, and in many such metals they vanish.", "Uranium has no stable isotope, so this crystal is radioactive.", "HSEsol began from r²SCAN's result, and ran on a coarser k-mesh. Its energy is corrected to the usual mesh by the change that r²SCAN shows between the two, which in a metal leaves it uncertain by 5 to 20 meV per atom.", "Elemental U has several states of the f electrons in HSEsol, and we haven't checked that the lowest is found. So a formation energy is less sure than usual."], "caution": "Some of these results are doubtful; see the notes after them.", "values": {"volume_Å3_per_atom": 18.82, "density_g_per_cm3": 16.37, "formation_energy_eV_per_atom": -0.316, "band_gap_eV": 0.0, "magnetic_order": "antiferromagnetic", "net_spin_moment_μB_per_formula_unit": 0.0, "largest_atomic_spin_moment_μB": 1.2}, "structure": {"cell": {"a": 5.983, "c": 8.413}, "sites": [["U", "4b", 0, 0.5, 0.25], ["U", "8h", 0.2199, 0.7199, 0], ["Si", "4a", 0, 0, 0.25]], "relaxed_in": "HSEsol", "starting_structure": "a measured one from the Crystallography Open Database", "before_relaxation": {"space_group": "I4/mcm", "cell": {"a": 6.033, "c": 8.69}, "sites": [["U", "4b", 0, 0.5, 0.25], ["U", "8h", 0.226, 0.726, 0], ["Si", "4a", 0, 0, 0.25]]}}, "measured": ["Measured at an unlisted temperature: a = 6.033 Å and c = 8.690 Å (Kimmel and Nadiv, Acta Crystallographica B 31, 1351, 1975; COD 2106537). The relaxed volume is 4.8% smaller. In the measured cell, the relaxed fractional coordinates put every atom within 0.06 Å of its measured place."], "notes_on_the_results": {"notes": ["Relaxed U₃Si: space group I4/mcm, 8 atoms in the primitive cell, 18.82 Å³ per atom, 16.37 g/cm³", "Neighbours: U1 has 8 U (4 at 2.81 and 4 at 3.17 Å) and 4 Si at 2.99 Å [cuboctahedron]. U2 has 8 U (2 at 2.81, 4 at 3.01 and 2 at 3.17 Å) and 4 Si at 2.99 Å [cuboctahedron]. Si has 12 U at 2.99 Å [cuboctahedron].", "Formation energy: −0.316 eV per atom, from α-U (space group Cmcm) and Si (space group Fd-3m).", "Magnetism: antiferromagnetic, with no net moment. Spins are parallel out to 3.72 Å, and opposed in all of the U2–U2 pairs at 4.24 Å and in none at 4.26 Å. The spins form alternating (001) layers, 4.2 Å apart. The moments within atomic spheres, whose radii are about 0.4 of each atom's shortest bond and so grow with it, are U2 ±1.20 μB. r²SCAN puts a state with other moments lower, but this is the lowest that HSEsol reached. In r²SCAN itself, the best order with opposed spins lies 4.0 meV per magnetic atom above parallel spins.", "A second start, with a U on the open shells, didn't converge in at least one of the states that were compared. So a lower state may have been missed, which can lie 0.2 eV per atom below this one.", "r²SCAN had relaxed the crystal to 19.06 Å³ per atom.", "Band gap (HSEsol): none, so it is a metal."]}, "run_times": {"this_calculation": ["r²SCAN single point, 21 runs: from 7 s (8 atoms, 108 k-points) to 5.2 min (8 atoms, 200 k-points, spin-polarised, light settings) on 4 vCPUs, summing to 31 min.", "r²SCAN single point, 6 runs (16 atoms, spin-polarised): from 38 s (100 k-points, light settings) to 2.0 min (300 k-points) on 16 vCPUs (AMD EPYC), summing to 6.4 min.", "r²SCAN relaxation, 3 runs (spin-polarised): from 85 s (8 atoms, 7×7×7 k-mesh, 7 steps) to 4.9 min (16 atoms, 300 k-points, 5 steps) on 16 vCPUs (AMD EPYC), summing to 8.0 min.", "HSEsol single point, 3 runs (spin-polarised): from 99 s (8 atoms, 108 k-points) to 21 min (16 atoms, 54 k-points) on 16 vCPUs (AMD EPYC), summing to 24 min.", "PBEsol+U single point, 4 runs (spin-polarised): from 9 s (8 atoms, 16 k-points) to 86 s (16 atoms, 8 k-points) on 4 vCPUs (AMD EPYC), summing to 2.4 min.", "PBEsol+U search for the lowest filling of the orbitals, 2 runs (spin-polarised, light settings): 3.4 min (8 atoms, 16 k-points) and 3.7 min (16 atoms, 8 k-points) on 4 vCPUs (AMD EPYC).", "HSEsol single point, with its SCF unconverged, 4 runs (spin-polarised): from 33 s (8 atoms, 108 k-points) to 5.1 min (16 atoms, 54 k-points) on 16 vCPUs (AMD EPYC), summing to 9.8 min.", "HSEsol relaxation, 2 runs (6 steps): 4.3 min (8 atoms, 108 k-points) and 35 min (16 atoms, 54 k-points, spin-polarised) on 16 vCPUs (AMD EPYC).", "Together these used 26 vCPU-hours."]}}